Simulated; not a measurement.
{"formula": "SrHBr3", "space_group": "Pna2_1", "property": "effective masses", "method": {"name": "r²SCAN+rVV10 without spin–orbit coupling or phonons, as the bare bands' conductivity masses, averaged over each edge's carriers at 300 K", "program": "The DFT code and BoltzTraP2 26.3.1", "known_error": "We have no test on bands as narrow as its holes', whose masses depend strongly on the functional, and whose real carriers often hop as small polarons, while in our tests the electrons' masses of 12 semiconductors were 8% off HSE06's."}, "notes": ["A carrier's mass is the harmonic mean over directions.", "The distance to the next band is the least at one k-point, among the states within 0.1 eV of the edge.", "A density-of-states mass gives the effective density of states at 300 K, and can lie under the conductivity mass where a band isn't parabolic.", "The remaining notes are on the crystal's structure and ground state.", "The gap of a halide in r²SCAN+rVV10 is typically 25 to 35% too narrow, by our tests."], "structure": {"cell": {"a": 8.572, "b": 8.127, "c": 7.917}, "sites": [["Sr", "4a", 0.1377, 0.1295, 0], ["H", "4a", 0.0622, 0.6288, 0.0893], ["Br", "4a", 0.0004, 0.4955, 0.4665], ["Br", "4a", 0.1487, 0.8164, 0.2365], ["Br", "4a", 0.153, 0.8563, 0.7243]], "relaxed_in": "r²SCAN+rVV10", "starting_structure": "a calculated one from the Alexandria database"}, "values": {"electron_mass_mₑ": 0.37, "electron_masses_by_direction_mₑ": {"along b": 0.34, "along c": 0.38, "along a": 0.41}, "electron_density_of_states_mass_mₑ": 0.36, "effective_density_of_conduction_states_at_300_K_per_cm3": 5.5e+18, "conduction_bottom_at": "Γ", "distance_to_the_next_conduction_band_eV": 0.34, "hole_mass_mₑ": 3.7, "hole_masses_by_direction_mₑ": {"along b": 3.3, "along a": 3.9, "along c": 4.0}, "hole_density_of_states_mass_mₑ": 3.2, "effective_density_of_valence_states_at_300_K_per_cm3": 1.4e+20, "valence_top_at": "Γ", "distance_to_the_next_valence_band_eV": 0.0}, "ground_state": {"method": "r²SCAN+rVV10", "program": "dft", "energy_above_hull_meV_per_atom": 28, "magnetic_order": "none"}, "run_times": {"this_property": ["r²SCAN+rVV10 single point with band energies, 6 runs (20 atoms, 3×3×3 k-mesh): from 15 s (bands at 26 k-points) to 71 s (bands at 320 k-points) on 16 vCPUs, summing to 4.1 min.", "BoltzTraP2, band interpolation and Boltzmann transport (20 atoms, 9 bands, 405 irreducible k-points): 6 s on 4 vCPUs (AMD EPYC).", "Together these used 65 vCPU-minutes."]}}